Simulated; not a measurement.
{"stack_from_the_bottom_up": "Mo(110) | 2 atomic planes of Ti(0001) | Mo(110)", "subject": "The electrical resistance and the adhesion of a thin crystalline layer between two conductors, as at the floor of a via in a chip's wiring.", "series": ["Conductors on both sides of 2 atomic planes of Ti(0001) (what changes is the conductor, and with it the match of the lattices)", "Films of Ti(0001) between two crystals of Mo(110) (what changes is the film's thickness)"], "method": {"structure": "Plane-wave PAW r²SCAN in our DFT code, at 0 K, with a smooth cutoff centred on 450 eV and no spin–orbit coupling. The slab has 178 atoms and 105 Å², with vacuum beyond it and a dipole correction. Its crystals share one plane lattice, at which each bulk was relaxed along the normal. Each lead's outer planes keep that bulk's spacing, and the upper ones move as one block. The rest was relaxed with 8 k-points in the plane and 0.2 eV of Gaussian smearing, without spin.", "search": "The learned potentials PET-MAD-XS and PET-MAD proposed forms, in 360 relaxations and short anneals. Those varied each crystal's translation and twin, and the number of each lead's atoms at its face (by whole formula units), which come from or go to its bulk. 2 of 2 independent searches ended within 0.01 J/m² of PET-MAD's lowest. r²SCAN relaxed 3 forms, and the lowest that kept both leads' crystals whole is given. The faces, their terminations and orientation, and the repeat were chosen, and not searched. The interfaces were kept sharp, so mixing and reaction weren't tried.", "resistance": "Landauer transmission at zero bias between two semi-infinite perfect crystals, from plane-wave PAW DFT in our DFT code, in r²SCAN, PBEsol and LAK (the meta-GGA of Lebeda, Aschebrock and Kümmel), all on one structure. The junction's potential comes from a slab of 328 atoms, with about 15 Å or more of each crystal, k-points that span 38 Å or more, a Gaussian smearing of 0.1 eV and no search for lower electronic states. Each crystal's potential comes from a bulk run of its own. The plane waves fade out smoothly around 450 eV in r²SCAN, 330 eV in PBEsol and 570 eV in LAK. The conductance per area, G, is averaged over the electrons' energies at 300 K, with the atoms at rest, and is summed over 50 inequivalent k-points in r²SCAN, on a fixed mesh of 12×8. With G₁ and G₂ the perfect crystals' ballistic conductances, the specific resistance is 1/G − (1/G₁ + 1/G₂)/2, a formula that takes the arriving electrons' directions to be randomised. 1 fΩ m² is 10⁻¹⁵ Ω m².", "adhesion": "The work of adhesion parts two materials. A bare lead is left with a perfect, pure face, for which any atoms come from or go to its bulk, and a film stays on its other side. The stack has the same layers from both ends, so only its upper side was parted. Each half keeps the stack's plane lattice, and was shaken and relaxed by r²SCAN, with no search for reconstructions. The energies are single points with 18 k-points and 0.15 eV of smearing, extrapolated to none, each with a search for lower electronic states, which tries other magnetic orders in r²SCAN only. PBEsol and RPBE use r²SCAN's structures, scaled evenly to their own mean volume of the two leads."}, "checks_and_errors": {"resistance": "This method missed its lab check. On sharp joins of 27 pairs of elemental metals, the main method differed from the resistances measured in cold, mostly sputtered multilayers by a factor of 1.8 on average, with 16 too high, and several off by over threefold. A magnet counted by a quarter of the sum of its two spins' resistances. Without the 4 pairs that mix most in those samples the mean factor was 1.6. Where two pairs' measurements differ by over 75%, it ordered them rightly 83% of the time. Through a layer of h-BN it was many orders of magnitude under the one measurement, whose transferred sheet may not have been in clean contact. We found no usable measurement for a conducting liner, a residue or a compound's join. As a second code, SIESTA with TBtrans repeated 88 of our smaller junctions in PBEsol, on the same structures and by the same formula. Of those, 53 had a liner or residue, and 81 were drawn at random. It gave no result on 2 more. It hadn't finished 2 more. Our DFT code's whole resistance differed from SIESTA's by a median 1.9%, and by at most 17%.", "adhesion": "Works of adhesion missed our lab check, on 12 similar pairs, nearly all with Cu. Clean cells at 0 K differed from the measurements, most of which were made hot, by 99% of their size on average (10 too high).", "our_tests_of_these_stacks": "In 12 stacks, longer leads with refined k-points moved the resistance by under 4%, but by 9% through graphene. In eight, denser k-points moved the work by under 1%. Relaxing 4 Å more of each lead moved the work by up to 3%, and the resistance by up to 4% in six joins and by 5, 9 and 21% through three crystalline films. In 11 such stacks drawn at random, a search of twice the effort from another seed found a form over 0.01 J/m² lower once, by 0.08 J/m². The match matters more: Mo(001) | TiN(001) | Mo(001) had about three times the resistance and twice the adhesion with Mo[100] along TiN[110], atom for atom, as with their cube axes aligned, at 8:9 cells.", "limits": "The film has no vacancies or grain boundaries, and its atoms are at rest, so it lacks a real film's own resistivity, and its resistance needn't rise with its thickness. A real liner is often amorphous, off its formula or oxidised. A small repeat has no widely spaced misfit dislocations, and fixes the crystals' orientation and strain."}, "layers_in_r²SCAN": {"lower Mo": {"crystal": "bcc", "surface_cells": 15, "principal_strains_in_the_plane_percent": [0.2, -0.5], "strain_along_the_normal_percent": 0.1}, "Ti": {"crystal": "hcp", "surface_cells": 14, "principal_strains_in_the_plane_percent": [0.9, -0.4], "height_from_its_lowest_atom_to_its_highest_A": 2.44, "mean_and_largest_distance_of_an_atom_from_its_crystal's_site_A": [0.47, 0.67], "least_angle_between_its_closest_rows_and_those_of_the_crystal_below_deg": 0}, "upper Mo": {"crystal": "bcc", "surface_cells": 15, "principal_strains_in_the_plane_percent": [0.2, -0.5], "strain_along_the_normal_percent": 0.1, "least_angle_between_its_closest_rows_and_those_of_the_crystal_below_deg": 0}, "atoms_added_to_the_lower_and_the_upper_lead's_perfect_face": [0, 0]}, "resistance": {"by_method": {"r²SCAN": {"specific_resistance_fOhm_m2": 1.55, "conductance_per_fOhm_m2": 0.4138, "perfect_crystal's_ballistic_conductance_per_fOhm_m2": 1.15, "percent_of_channels_reflected": 64.0, "change_in_the_resistance_on_every_other_k_point_percent": 4.2}, "PBEsol": {"specific_resistance_fOhm_m2": 1.35, "conductance_per_fOhm_m2": 0.4566, "perfect_crystal's_ballistic_conductance_per_fOhm_m2": 1.2, "percent_of_channels_reflected": 61.8, "change_in_the_resistance_on_every_other_k_point_percent": 3.1}, "LAK": {"specific_resistance_fOhm_m2": 1.74, "conductance_per_fOhm_m2": 0.3772, "perfect_crystal's_ballistic_conductance_per_fOhm_m2": 1.1, "percent_of_channels_reflected": 65.7, "change_in_the_resistance_on_every_other_k_point_percent": 2.8}}, "range_across_methods_as_percent_of_their_mean": 25.1, "what_it_adds_to_a_via_of_10_by_10_nm_in_r²SCAN_ohm": 15.5}, "adhesion": {"Ti | upper Mo": {"work_of_adhesion_J_m2": {"r²SCAN": 4.85, "PBEsol": 5.17, "RPBE": 4.33}, "work_functions_of_the_parted_faces_in_r²SCAN_eV": {"lower half": 3.93, "upper half": 4.55}}}, "with_copper_for_comparison": {"Cu(111) | 2 atomic planes of Ti(0001) | Cu(111)": {"specific_resistance_fOhm_m2": {"r²SCAN": 3.03, "PBEsol": 2.28, "LAK": 3.81}, "work_of_adhesion_J_m2": {"r²SCAN": 3.3, "PBEsol": 3.6, "RPBE": 2.69}}}, "bonds_and_charges_in_r²SCAN": {"lower Mo | Ti": {"spacing_of_the_two_first_layers_A": 2.24, "their_ranges_of_heights_A": [0.1, 0.12], "pairs_of_the_two_materials": {"Mo-Ti": {"shortest_A": 2.63, "within_3.48_A": {"per_nm2": 52.4, "mean_A": 2.95}}}, "atoms_at_the_interface": {"lower Mo": {"Mo": {"atoms": 15}}, "Ti": {"Ti": {"atoms": 14}}}}, "Ti | upper Mo": {"spacing_of_the_two_first_layers_A": 2.24, "their_ranges_of_heights_A": [0.12, 0.1], "pairs_of_the_two_materials": {"Ti-Mo": {"shortest_A": 2.63, "within_3.48_A": {"per_nm2": 52.4, "mean_A": 2.95}}}, "atoms_at_the_interface": {"Ti": {"Ti": {"atoms": 14}}, "upper Mo": {"Mo": {"atoms": 15}}}}, "the leads' deeper relaxed planes": {"lower Mo": {"Mo": {"atoms": 30}}, "upper Mo": {"Mo": {"atoms": 30}}}}, "notes": ["The Ti is buckled or distorted, with its atoms 0.5 Å from its crystal's sites on average, and up to 0.7 Å.", "r²SCAN found moments of up to 1.8 μB in the lower half, counting the slab's far faces.", "PBEsol found moments of up to 0.9 μB in the lower half, counting the slab's far faces.", "RPBE found moments of up to 1.3 μB in the lower half, counting the slab's far faces."], "structure": {"about": "The relaxed slab. Its first 30 atoms and its next 30 are perfect crystal, which the lower and the upper lead continue.", "cell_A": [[7.7343, 0.0, 0.0], [0.0, 13.5799, 0.0], [0.0, 0.0, 38.0]], "atoms_A": [["Mo", 5.156, 9.959, 8.731], ["Mo", 0.0, 10.864, 8.731], ["Mo", 2.578, 11.769, 8.731], ["Mo", 5.156, 12.675, 8.731], ["Mo", 0.0, 0.0, 8.731], ["Mo", 2.578, 0.905, 8.731], ["Mo", 5.156, 1.811, 8.731], ["Mo", 0.0, 2.716, 8.731], ["Mo", 2.578, 3.621, 8.731], ["Mo", 5.156, 4.527, 8.731], ["Mo", 0.0, 5.432, 8.731], ["Mo", 2.578, 6.337, 8.731], ["Mo", 5.156, 7.243, 8.731], ["Mo", 0.0, 8.148, 8.731], ["Mo", 2.578, 9.053, 8.731], ["Mo", 6.445, 9.053, 6.5], ["Mo", 1.289, 9.959, 6.5], ["Mo", 3.867, 10.864, 6.5], ["Mo", 6.445, 11.769, 6.5], ["Mo", 1.289, 12.675, 6.5], ["Mo", 3.867, 0.0, 6.5], ["Mo", 6.445, 0.905, 6.5], ["Mo", 1.289, 1.811, 6.5], ["Mo", 3.867, 2.716, 6.5], ["Mo", 6.445, 3.621, 6.5], ["Mo", 1.289, 4.527, 6.5], ["Mo", 3.867, 5.432, 6.5], ["Mo", 6.445, 6.337, 6.5], ["Mo", 1.289, 7.243, 6.5], ["Mo", 3.867, 8.148, 6.5], ["Mo", 6.255, 6.102, 28.902], ["Mo", 1.099, 7.007, 28.902], ["Mo", 3.677, 7.912, 28.902], ["Mo", 6.255, 8.818, 28.902], ["Mo", 1.099, 9.723, 28.902], ["Mo", 3.677, 10.628, 28.902], ["Mo", 6.255, 11.534, 28.902], ["Mo", 1.099, 12.439, 28.902], ["Mo", 3.677, 13.344, 28.902], ["Mo", 6.255, 0.67, 28.902], ["Mo", 1.099, 1.575, 28.902], ["Mo", 3.677, 2.48, 28.902], ["Mo", 6.255, 3.386, 28.902], ["Mo", 1.099, 4.291, 28.902], ["Mo", 3.677, 5.196, 28.902], ["Mo", 4.966, 7.007, 31.133], ["Mo", 7.544, 7.912, 31.133], ["Mo", 2.388, 8.818, 31.133], ["Mo", 4.966, 9.723, 31.133], ["Mo", 7.544, 10.628, 31.133], ["Mo", 2.388, 11.534, 31.133], ["Mo", 4.966, 12.439, 31.133], ["Mo", 7.544, 13.344, 31.133], ["Mo", 2.388, 0.67, 31.133], ["Mo", 4.966, 1.575, 31.133], ["Mo", 7.544, 2.48, 31.133], ["Mo", 2.388, 3.386, 31.133], ["Mo", 4.966, 4.291, 31.133], ["Mo", 7.544, 5.196, 31.133], ["Mo", 2.388, 6.102, 31.133], ["Mo", 1.253, 12.664, 15.413], ["Mo", 3.853, -0.002, 15.413], ["Mo", 6.446, 0.908, 15.42], ["Mo", 1.306, 1.817, 15.411], ["Mo", 3.903, 2.731, 15.408], ["Mo", 6.49, 3.643, 15.409], ["Mo", 1.35, 4.544, 15.389], ["Mo", 3.916, 5.43, 15.329], ["Mo", 6.468, 6.34, 15.368], ["Mo", 1.29, 7.25, 15.387], ["Mo", 3.855, 8.142, 15.419], ["Mo", 6.38, 9.066, 15.343], ["Mo", 1.216, 9.933, 15.413], ["Mo", 3.81, 10.84, 15.421], ["Mo", 6.402, 11.757, 15.425], ["Mo", 2.563, 11.761, 13.212], ["Mo", 5.145, 12.669, 13.21], ["Mo", -0.007, -0.003, 13.213], ["Mo", 2.576, 0.904, 13.209], ["Mo", 5.161, 1.811, 13.207], ["Mo", 0.007, 2.719, 13.208], ["Mo", 2.582, 3.618, 13.192], ["Mo", 5.166, 4.525, 13.182], ["Mo", 0.008, 5.433, 13.176], ["Mo", 2.583, 6.346, 13.171], ["Mo", 5.157, 7.247, 13.148], ["Mo", 0.001, 8.144, 13.165], ["Mo", 2.569, 9.052, 13.184], ["Mo", 5.142, 9.955, 13.193], ["Mo", 7.722, 10.863, 13.199], ["Mo", 3.859, 10.87, 10.962], ["Mo", 6.439, 11.772, 10.969], ["Mo", 1.283, 12.677, 10.97], ["Mo", 3.864, -0.001, 10.974], ["Mo", 6.444, 0.903, 10.973], ["Mo", 1.29, 1.805, 10.969], ["Mo", 3.87, 2.71, 10.966], ["Mo", 6.451, 3.614, 10.961], ["Mo", 1.292, 4.522, 10.962], ["Mo", 3.865, 5.424, 10.954], ["Mo", 6.443, 6.334, 10.956], ["Mo", 1.29, 7.244, 10.956], ["Mo", 3.869, 8.153, 10.959], ["Mo", 6.447, 9.061, 10.954], ["Mo", 1.287, 9.964, 10.963], ["Ti", 7.717, 13.537, 17.66], ["Ti", 5.101, 12.647, 17.617], ["Ti", 2.503, 11.742, 17.619], ["Ti", 7.59, 10.716, 17.695], ["Ti", 4.888, 9.778, 17.671], ["Ti", 2.119, 8.987, 17.718], ["Ti", 7.06, 7.891, 17.596], ["Ti", 3.12, 6.53, 17.62], ["Ti", 0.376, 5.506, 17.637], ["Ti", 5.359, 4.774, 17.632], ["Ti", 2.715, 3.724, 17.633], ["Ti", 0.079, 2.76, 17.628], ["Ti", 5.181, 1.889, 17.637], ["Ti", 2.586, 0.935, 17.624], ["Ti", 1.07, 1.491, 19.996], ["Ti", 6.172, 0.62, 20.005], ["Ti", 3.535, 13.236, 20.0], ["Ti", 0.891, 12.185, 20.0], ["Ti", 5.875, 11.453, 19.996], ["Ti", 3.13, 10.43, 20.012], ["Ti", 6.924, 9.068, 20.037], ["Ti", 4.131, 7.972, 19.914], ["Ti", 1.362, 7.182, 19.961], ["Ti", 6.395, 6.244, 19.938], ["Ti", 3.747, 5.218, 20.013], ["Ti", 1.149, 4.312, 20.016], ["Ti", 6.268, 3.422, 19.973], ["Ti", 3.664, 2.445, 20.008], ["Mo", 2.397, 3.381, 22.22], ["Mo", 4.997, 4.295, 22.219], ["Mo", 7.583, 5.202, 22.208], ["Mo", 2.44, 6.12, 22.212], ["Mo", 5.034, 7.026, 22.219], ["Mo", 7.605, 7.893, 22.289], ["Mo", 2.395, 8.818, 22.213], ["Mo", 4.961, 9.71, 22.245], ["Mo", 7.516, 10.619, 22.264], ["Mo", 2.334, 11.529, 22.304], ["Mo", 4.901, 12.415, 22.243], ["Mo", 7.494, 13.316, 22.224], ["Mo", 2.347, 0.648, 22.224], ["Mo", 4.944, 1.563, 22.221], ["Mo", 7.538, 2.471, 22.213], ["Mo", 1.106, 4.292, 24.422], ["Mo", 3.688, 5.2, 24.421], ["Mo", 6.263, 6.097, 24.434], ["Mo", 1.109, 7.005, 24.44], ["Mo", 3.682, 7.908, 24.449], ["Mo", 6.25, 8.817, 24.468], ["Mo", 1.094, 9.714, 24.485], ["Mo", 3.668, 10.614, 24.461], ["Mo", 6.244, 11.527, 24.457], ["Mo", 1.085, 12.435, 24.451], ["Mo", 3.669, 13.342, 24.44], ["Mo", 6.244, 0.662, 24.424], ["Mo", 1.09, 1.569, 24.426], ["Mo", 3.675, 2.477, 24.423], ["Mo", 6.259, 3.384, 24.42], ["Mo", 7.548, 5.19, 26.664], ["Mo", 2.394, 6.093, 26.671], ["Mo", 4.965, 6.998, 26.67], ["Mo", 7.54, 7.901, 26.679], ["Mo", 2.383, 8.81, 26.674], ["Mo", 4.963, 9.719, 26.677], ["Mo", 7.544, 10.629, 26.677], ["Mo", 2.388, 11.538, 26.678], ["Mo", 4.961, 12.441, 26.671], ["Mo", 7.536, 13.348, 26.672], ["Mo", 2.382, 0.673, 26.667], ["Mo", 4.963, 1.577, 26.664], ["Mo", 7.543, 2.479, 26.66], ["Mo", 2.389, 3.384, 26.659], ["Mo", 4.97, 4.286, 26.663]]}, "run_times": ["r²SCAN relaxation of a bulk crystal, in our DFT code, 2 runs (1 to 2 atoms): 4 to 5 s each on 8 vCPUs (AMD EPYC).", "r²SCAN relaxation of the bulk crystals on their common plane lattice, in our DFT code (1 atoms): 38 s on 16 vCPUs (AMD EPYC).", "search for the stack's forms with the learned potentials PET-MAD-XS and PET-MAD, 2 runs (178 atoms): 859 to 999 s each on 16 vCPUs (AMD EPYC).", "r²SCAN relaxation of the stack, in our DFT code, 3 runs (178 atoms): 762 to 1,337 s each on 32 vCPUs (AMD EPYC 9755, Intel Xeon).", "r²SCAN single point, in our DFT code (178 atoms): 4,503 s on 32 vCPUs (AMD EPYC).", "r²SCAN relaxation of one of the parted halves, in our DFT code, 2 runs (75 to 103 atoms): 179 to 1,078 s each on 16 vCPUs (AMD EPYC, Intel Xeon).", "r²SCAN single point, in our DFT code, in which at least one calculation stopped for want of memory: 1,727 s on 16 vCPUs (Intel Xeon).", "r²SCAN single point, in our DFT code, 2 runs (103 atoms): 170 to 307 s each on one H100.", "r²SCAN relaxation of one of the parted halves, in our DFT code (103 atoms): 48 s on one H100.", "PBEsol relaxation of a bulk crystal, in our DFT code (1 atoms): 6 s on 8 vCPUs (AMD EPYC).", "PBEsol single point, in our DFT code, 2 runs (103 to 178 atoms): 34 to 52 s each on one H100.", "RPBE relaxation of a bulk crystal, in our DFT code (1 atoms): 6 s on 8 vCPUs (AMD EPYC).", "RPBE single point, in our DFT code, 2 runs (103 to 178 atoms): 39 to 54 s each on one H100.", "r²SCAN single point, in our DFT code (75 atoms): 4,197 s on 16 vCPUs (Intel Xeon).", "PBEsol single point, in our DFT code (75 atoms): 730 s on 16 vCPUs (AMD EPYC).", "RPBE single point, in our DFT code (75 atoms): 1,440 s on 16 vCPUs (Intel Xeon).", "r²SCAN transmission in our DFT code (328 atoms): 216 s on one H100.", "PBEsol transmission in our DFT code (328 atoms): 155 s on one H100.", "LAK transmission in our DFT code (328 atoms): 265 s on one H100."]}